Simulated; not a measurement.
{"what": "the Si 2p and O 1s XPS lines at a defect", "defect": "a dangling bond on Si, backed by two Si and one Ge (a model of the Pb1 centre)", "place": "1.0 Å into the Si₀.₅Ge₀.₅ from interface 1, strained Si₀.₅Ge₀.₅(001) under SiO₂", "stack": "SiO₂ on strained Si₀.₅Ge₀.₅(001)", "series": ["XPS lines: the dangling bond left at site 109 in a stack of SiO₂ on Si(001) (model 3), and in stacks of the same bonding, by the channel's share of Ge", "XPS lines: the dangling bonds of one stack, in a stack of SiO₂ on strained Si₀.₅Ge₀.₅(001)"], "model": "The clean cell has 208 atoms and is 10.9 × 10.9 Å in the plane. It repeats 18 Å of Si₀.₅Ge₀.₅ and 12 Å of amorphous SiO₂, with no vacuum. In the plane the Si₀.₅Ge₀.₅ has r²SCAN's lattice constant of Si (a = 5.444 Å). The alloy is ordered, but its atoms that bond to the film's anions are all Si, and so are those that bear H. Its band edges are those of a 16-atom cell, which in r²SCAN lay within 0.06 eV (about 10% of the gap) of the mean of six random 64-atom ones. The film is one small, fully bonded network of about 2.2 g/cm³, which stands in for the glass. The channel's atoms with one, two and three bonds to O number 2, 5 and 2 at interface 1, and 2, 5 and 0 at interface 2. The cell has the bonds of a model of SiO₂ on Si(001). That is one of 48 networks that were annealed by switching bonds under a model of springs, with six H atoms on chosen sorts of site. The learned potential PET-MAD relaxed the lowest, and r²SCAN chose among eight for a low energy, a clean gap, a small field in the channel and a usual density. The cell was aged until 47 anneals and pushes with PET-MAD proposed nothing that r²SCAN put 0.01 eV lower. r²SCAN then relaxed its atoms and its period. A real interface has many local structures, and this is only one. The disorder of so small a cell leaves a built-in field of about 0.5 V/nm in the film, in HSE06, which shifts its levels with depth.", "method": "XPS binding energies by ΔSCF in VASP 6.6.1, with plane waves to 420 eV and PAW potentials, in the screened hybrid HSE06, the meta-GGA r²SCAN and the GGA PBEsol, each self-consistent. A binding energy is the total energy with one core electron taken from one atom, less the ground state's, with the atoms held. The valence electrons relax about the hole. The hole is spherical and has no spin, and the other core electrons are frozen, so there are no multiplets, spin–orbit splittings, satellites or widths. The structures were relaxed beforehand in our DFT code's HSE06. The runs have the one k-point (¼, ¼, ¼). The electron leaves the cell, and the hole's periodic images are removed by this study's own solution of Komsa and Pasquarello's model, with the layers' calculated optical permittivities. That leaves a lone hole at its nearest interface, with the thick layer on each side going on for ever, and with any layer of under 8.5 Å between them as it is. No layer has free carriers. The defect has the lowest form that a search found near its site, from starts that were built by rule or proposed by learned potentials. It's named as it was built, and its bonds show what it became. Only a few of the added and near atoms have a hole. Most near ones were picked for a bond to an added atom or for the largest change of their potential in our DFT code, so they aren't typical. Each charge has the spin that a search for lower electronic states found in our DFT code, and keeps it with the hole. Of the charges that stayed at the defect, those given are up to three that HSE06 has lowest as the Fermi level crosses the gap of Si₀.₅Ge₀.₅, with the one at its top, and the neutral one of a bare O vacancy. None under −4 was tried, and those over +4 only for some impurities and added protons. The defect's own images are removed by that model too, with static permittivities, and its cell is lined up with the clean stack at the far atoms. The PAW files are Ge_d_GW, H, O and Si_GW. VASP's warning from BRMIX comes once, as a charged cell's run starts from neutral atoms' densities, and is harmless there. Where mixing didn't settle, a run went on by direct minimisation, and any error from FEXCP is that first try's.", "known_errors": "Against measurements, this study's HSE06 values (r²SCAN's at metals) were off on average by 0.32 eV (28.4%) in 55 shifts of atoms at interfaces or defects (with the right sign in 50 of the 51 of 0.3 eV or more), 0.33 eV (12.1%) in 16 shifts between layers (with the right sign in 16 of the 16 of 0.3 eV or more) and 0.42 eV (42% of a typical shift of 1 eV) in 38 lines counted from another element's or from a metal's Fermi level. Our marks are 25% with nine right signs in ten for each of the first two groups, and 0.5 eV for the third. By those, the first misses. Without GeO₂'s values, whose miss led us to change Ge's PAW file, the first group was 0.29 eV (26.6%) off, and the first misses. 49 more measured values have no calculated one. A measured peak's assignment to a bonding is itself often inferred, and some were measured on another shell, as Ga's and Ge's 3d. Of the shifts in the first two groups, Si's 36 were 0.20 eV (10.8%) off; O's 12 were 0.50 eV (32.1%) off. As a test of the frozen core, HSE06's shifts between gas molecules were set against all-electron ΔSCF in PySCF: Si 2p was, on average over 5 shifts, 0.26 eV (12%) too large; O 1s was, on average over 15 shifts, 0.02 eV (1%) off. In r²SCAN, a cell of twice the area moved six shifts in three clean stacks by up to 0.04 eV (4% of a shift of 1 eV), and a 4 × 4 mesh of k-points by up to 0.01. A shift between two layers includes this model's interface dipole. Its error can only be judged from the band offsets, which have the functional's own error too. In our DFT code's HSE06 its barrier for electrons from Si₀.₅Ge₀.₅ into amorphous SiO₂, as a mean over its interfaces, is 0.70 eV (23%) under one laboratory's measurement. Over this study's defects the size checks average 0.02, 0.03 and 0.07 eV at charges 0, ±1 and ±2 (about 9, 3 and 6% of the initial-state changes), though far-reaching forms have none. At ±3 and ±4, where few have one, the correction for the defect's images averages 0.4 eV (25%). No higher charge has one, so those are the least sure. ", "notes": ["An unpaired electron splits the lines of the atoms that it lies on, and the values are of the mean.", "No value is given where it wasn't run, as r²SCAN's hole had drawn electrons into an empty level. That is so in HSE06 for Si102 in charge 0.", "No value is given where the hole pulls an empty level under the filled ones, and draws electrons into it, which sudden photoemission need not do. That is so in r²SCAN and PBEsol for Si102 in charge 0.", "No value is given where the far atoms' levels don't move as a lone hole would move them, so that its images can't be removed. That is so in PBEsol for O197 in charge 0."], "conventions": "A shift is positive where the binding energy is higher, and counts from a layer's mean line in the clean stack: Si 2p from that of the Si₀.₅Ge₀.₅ and O 1s from that of the amorphous SiO₂. A mean line is that of the layer's regular inner atoms, with their mean initial state and the mean screening of up to three of them. A shift's initial-state part is that of the core's Kohn–Sham level in the ground state, and its final-state part is the rest, which comes from how the hole is screened. Each binding energy is calculated as a difference from the same line in a gas, and put on an absolute scale by the measured Si 2p at 107.3 eV in SiH₄ (as given in Ozaki, arXiv:1607.05544, 2016) and O 1s at 539.9 eV in H₂O (as given in Huang, J. Chem. Theory Comput., 20, 7990, 2024). A shift uses no measured value. The valence edge of Si₀.₅Ge₀.₅ is its bulk's, at the layer's middle in the clean stack, in each functional's own bands, and a crystal's includes spin–orbit coupling. Its distance from this cell's last filled level is our DFT code's, with r²SCAN's for PBEsol. A measurement from the Fermi level is higher by that level's height over the edge. An IAO charge is an atom's charge in our DFT code's intrinsic atomic orbitals, in HSE06, without the hole. Atoms keep their numbers in the clean stack. A depth counts from the plane that divides two layers, which an interface's own atoms can lie on either side of. Both interfaces are strained Si₀.₅Ge₀.₅(001) under SiO₂. Added atoms follow the last. A change is an atom's binding energy with the defect, less its own in the clean stack. Places in Å count from the defect's centre, with z across the layers. A size check is what a cell of twice the area, relaxed again, would add to a line's initial-state part, going by the potential at that atom in our DFT code's HSE06. The values don't include it.", "mean_lines_of_the_clean_stack": [{"line": "Si 2p", "layer": "Si₀.₅Ge₀.₅", "inner_atoms": 36, "of_which_a_hole_counts_in_the_mean": 1, "shift_eV": "the zero", "Si 2p binding energy from the valence edge of Si₀.₅Ge₀.₅, eV": {"HSE06": 99.67, "r²SCAN": 99.78, "PBEsol": 100.07}, "standard_deviation_of_their_initial_state_shifts_in_PBEsol_eV": 0.07, "slope_of_the_layer's_initial_state_shifts_along_z_in_PBEsol_eV_per_nm": -0.03, "part of the line that is screening by the other layers, in the continuum model, eV": 0.02}, {"line": "Si 2p", "layer": "amorphous SiO₂", "inner_atoms": 17, "of_which_a_hole_counts_in_the_mean": 3, "shift_eV": {"HSE06": 4.2, "r²SCAN": 4.3, "PBEsol": 3.9}, "Si 2p binding energy from the valence edge of Si₀.₅Ge₀.₅, eV": {"HSE06": 103.86, "r²SCAN": 104.08, "PBEsol": 103.98}, "standard_deviation_of_their_initial_state_shifts_in_PBEsol_eV": 0.23, "slope_of_the_layer's_initial_state_shifts_along_z_in_PBEsol_eV_per_nm": 0.69, "part of the line that is screening by the other layers, in the continuum model, eV": -0.24}, {"line": "O 1s", "layer": "amorphous SiO₂", "inner_atoms": 28, "of_which_a_hole_counts_in_the_mean": 3, "shift_eV": "the zero", "O 1s binding energy from the valence edge of Si₀.₅Ge₀.₅, eV": {"HSE06": 532.85, "r²SCAN": 533.13, "PBEsol": 533.27}, "standard_deviation_of_their_initial_state_shifts_in_PBEsol_eV": 0.15, "slope_of_the_layer's_initial_state_shifts_along_z_in_PBEsol_eV_per_nm": 0.69, "part of the line that is screening by the other layers, in the continuum model, eV": -0.24}], "the_same_atoms_in_the_clean_stack": [{"atom": "Si102", "place": "1.0 Å into the Si₀.₅Ge₀.₅ from interface 1", "bonds_angstrom": {"H109": 1.473, "Si97": 2.324, "Si94": 2.33, "Ge91": 2.363}, "iao_charge": 0.01, "Si 2p shift, eV": {"HSE06": -0.08, "r²SCAN": -0.06, "PBEsol": -0.11}, "parts_of_PBEsol's_shift_eV": {"initial_state": -0.48, "final_state": 0.37}}, {"atom": "O197", "place": "0.8 Å into the amorphous SiO₂ from interface 1", "bonds_angstrom": {"Si138": 1.61, "Si97": 1.615}, "bond_angles_degrees": [150], "iao_charge": -0.91, "O 1s shift, eV": {"HSE06": -0.65, "r²SCAN": -0.65, "PBEsol": -0.64}, "parts_of_PBEsol's_shift_eV": {"initial_state": 0.02, "final_state": -0.66}}], "with_the_defect": [{"charge": "0", "net_spin_moment_mu_B": 1, "hirshfeld_spins_in_dft's_HSE06": {"Si102": 0.57}, "Fermi levels at which our DFT code's HSE06 has it lowest of the charges that stayed at the defect, in eV over the valence edge of Si₀.₅Ge₀.₅ where that layer comes nearest, in a gap of 0.74 eV": [0.0, 0.51], "place": "1.0 Å into the Si₀.₅Ge₀.₅ from interface 1", "atoms_with_a_hole": [{"atom": "Si102", "which": "0.0 Å from the defect's centre", "place": "1.0 Å into the Si₀.₅Ge₀.₅ from interface 1", "bonds_angstrom": {"Si94": 2.312, "Si97": 2.328, "Ge91": 2.353}, "bond_angles_degrees": [107, 109, 113], "iao_charge": -0.09, "size_check_eV": 0.01}, {"atom": "O197", "which": "3.3 Å from the defect's centre", "place": "0.8 Å into the amorphous SiO₂ from interface 1", "bonds_angstrom": {"Si138": 1.608, "Si97": 1.613}, "bond_angles_degrees": [148], "iao_charge": -0.91, "O 1s shift, eV": {"HSE06": -0.7, "r²SCAN": -0.71}, "change_eV": {"HSE06": -0.05, "r²SCAN": -0.06}, "size_check_eV": 0.01}], "near_atoms_angstrom": {"Si102": [0.0, 0.0, 0.0], "Si94": [-1.66, -1.0, -1.26], "Si97": [1.6, -1.6, 0.53], "Ge91": [1.1, 1.75, -1.13], "O197": [1.16, -2.41, 1.85], "O108": [3.1, -0.95, 0.51], "O152": [-2.39, 0.75, 2.17], "O107": [1.89, -2.73, -0.6], "O191": [-0.38, 2.72, 2.25], "Si81": [2.45, 0.41, -2.56], "Ge86": [-0.42, -2.42, -2.72], "Si101": [-2.7, -2.51, 0.19], "Si125": [-1.96, 2.31, 2.43], "O171": [-3.22, -1.68, 1.5], "Si85": [-3.01, 0.49, -2.49], "Si99": [2.72, 2.92, 0.18], "Ge88": [-0.38, 3.13, -2.46]}, "PBEsol's initial-state changes of the near atoms' lines, with no hole, eV": {"Si102 2p": 0.18, "Si94 2p": 0.01, "Si97 2p": 0.04, "Ge91 2p": 0.03, "O197 1s": -0.06, "O108 1s": -0.02, "O152 1s": 0.04, "O107 1s": -0.01, "O191 1s": 0.01, "Si81 2p": 0.04, "Ge86 2p": 0.01, "Si101 2p": -0.02, "Si125 2p": 0.01, "O171 1s": -0.02, "Si85 2p": -0.03, "Si99 2p": 0.0, "Ge88 2p": -0.01}}, {"charge": "−1", "net_spin_moment_mu_B": 0, "Fermi levels at which our DFT code's HSE06 has it lowest of the charges that stayed at the defect, in eV over the valence edge of Si₀.₅Ge₀.₅ where that layer comes nearest, in a gap of 0.74 eV": [0.51, 0.74], "place": "0.7 Å into the Si₀.₅Ge₀.₅ from interface 1", "atoms_with_a_hole": [{"atom": "Si102", "which": "0.0 Å from the defect's centre", "place": "0.7 Å into the Si₀.₅Ge₀.₅ from interface 1", "bonds_angstrom": {"Si97": 2.331, "Si94": 2.339, "Ge91": 2.385}, "bond_angles_degrees": [98, 98, 102], "iao_charge": -0.36, "Si 2p shift, eV": {"HSE06": -1.63, "r²SCAN": -1.6, "PBEsol": -1.4}, "parts_of_PBEsol's_shift_eV": {"initial_state": -1.53, "final_state": 0.13}, "change_eV": {"HSE06": -1.55, "r²SCAN": -1.53, "PBEsol": -1.29}, "parts_of_PBEsol's_change_eV": {"initial_state": -1.05, "final_state": -0.24}, "size_check_eV": -0.02}, {"atom": "O197", "which": "3.2 Å from the defect's centre", "place": "0.8 Å into the amorphous SiO₂ from interface 1", "bonds_angstrom": {"Si138": 1.598, "Si97": 1.641}, "bond_angles_degrees": [145], "iao_charge": -0.92, "O 1s shift, eV": {"HSE06": -1.37, "r²SCAN": -1.34, "PBEsol": -1.25}, "parts_of_PBEsol's_shift_eV": {"initial_state": -0.51, "final_state": -0.74}, "change_eV": {"HSE06": -0.72, "r²SCAN": -0.7, "PBEsol": -0.61}, "parts_of_PBEsol's_change_eV": {"initial_state": -0.53, "final_state": -0.08}, "size_check_eV": -0.04}], "near_atoms_angstrom": {"Si102": [0.0, 0.0, 0.0], "Si97": [1.64, -1.65, 0.17], "Si94": [-1.4, -1.09, -1.53], "Ge91": [1.2, 1.49, -1.42], "O152": [-2.38, 0.66, 1.97], "O197": [1.29, -2.56, 1.49], "O191": [-0.28, 2.64, 1.99], "O108": [3.17, -1.05, 0.16], "O107": [1.97, -2.79, -0.97], "Si125": [-1.84, 2.2, 2.12], "Si101": [-2.54, -2.6, -0.15], "O171": [-3.09, -1.78, 1.16], "Si81": [2.58, 0.28, -2.9], "Si99": [2.8, 2.75, -0.18], "Si85": [-2.83, 0.32, -2.77], "Ge86": [-0.32, -2.55, -3.04], "Ge88": [-0.22, 2.96, -2.75]}, "PBEsol's initial-state changes of the near atoms' lines, with no hole, eV": {"Si102 2p": -1.05, "Si97 2p": -0.5, "Si94 2p": -0.47, "Ge91 2p": -0.5, "O152 1s": -0.41, "O197 1s": -0.53, "O191 1s": -0.38, "O108 1s": -0.48, "O107 1s": -0.48, "Si125 2p": -0.26, "Si101 2p": -0.36, "O171 1s": -0.33, "Si81 2p": -0.39, "Si99 2p": -0.37, "Si85 2p": -0.31, "Ge86 2p": -0.38, "Ge88 2p": -0.31}}], "agreement_of_the_functionals_on_the_changes": {"margin": 0.1, "all methods": {"on_each_atom's_sign": {"agree": 2, "disagree": 0, "too_close_to_tell": 1}, "on_each_pair's_order": {"agree": 3, "disagree": 0}}, "r²SCAN against HSE06": {"on_each_atom's_sign": {"agree": 2, "disagree": 0, "too_close_to_tell": 1}, "on_each_pair's_order": {"agree": 3, "disagree": 0}, "mean_difference": 0.01, "mean_absolute_difference_as_percent_of_the_mean_size": 2.2, "mean_absolute_difference_in_changes_between_atoms_as_percent_of_their_mean_size": 2.0}, "PBEsol against HSE06": {"on_each_atom's_sign": {"agree": 2, "disagree": 0}, "on_each_pair's_order": {"agree": 1, "disagree": 0}, "mean_difference": 0.185, "mean_absolute_difference_as_percent_of_the_mean_size": 16.3, "mean_absolute_difference_in_changes_between_atoms_as_percent_of_their_mean_size": 18.1}}, "median minutes for one hole on 32 CPUs, with each functional starting from the last one's orbitals": {"PBEsol": 4.8, "r²SCAN": 6.3, "HSE06": 29.1}, "run_times": ["single points of the ground state in VASP, in PBEsol, then r²SCAN, then HSE06, 3 runs (207 to 208 atoms): 1,834 to 5,026 s each on 32 vCPUs (AMD EPYC).", "single points with a core hole in VASP, in PBEsol, then r²SCAN, then HSE06, 12 runs (207 to 208 atoms): 1,587 to 4,453 s each on 32 vCPUs (AMD EPYC, Intel Xeon).", "single points with a core hole in VASP, in PBEsol, then r²SCAN (207 atoms): 1,258 s on 32 vCPUs (Intel Xeon)."]}